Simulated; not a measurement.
{"formula": "Sc4MgIn5", "space_group": "P4/mmm", "property": "plasma frequency and Fermi velocity", "method": {"name": "r²SCAN", "program": "The DFT code and BoltzTraP2 26.3.1", "known_error": "In our tests on 28 metals, its plasma frequencies missed the measured ones by 13% in the median and were mostly too high, most of all in the magnets Fe and FeSn, at 1.7 and 2.6 times the measured."}, "notes": ["BoltzTraP2 interpolated the bands from 638 irreducible k-points. The sums over the Fermi surface are at 300 K, without spin–orbit coupling. The plasma frequency is Drude's, unscreened. All electrons are taken to have one mean free path λ, which isn't calculated. Correlations that make electrons heavier are left out.", "These are the figures of the magnetic order that is given, and can change much with that order.", "The remaining notes are on the crystal's structure and ground state.", "r²SCAN can give a metal moments that are too large, or that the real one lacks, and can choose the wrong order."], "caution": "The crystal's structure or ground state is in some doubt; see the notes after the results.", "values": {"plasma_frequency_eV": 4.02, "rms_fermi_velocity_1e5_m_per_s": 4.77, "resistivity_times_mean_free_path_1e-16_ohm_m2": 16.4, "lowest_plasma_frequency_eV": 3.52, "highest_plasma_frequency_eV": 4.24, "resistivity_times_mean_free_path_along_best_axis_1e-16_ohm_m2": 14.7, "resistivity_times_mean_free_path_along_worst_axis_1e-16_ohm_m2": 21.5}, "structure": {"cell": {"a": 3.199, "c": 21.822}, "sites": [["Sc", "2g", 0, 0, 0.2008], ["Sc", "2g", 0, 0, 0.4004], ["Mg", "1a", 0, 0, 0], ["In", "1d", 0.5, 0.5, 0.5], ["In", "2h", 0.5, 0.5, 0.1003], ["In", "2h", 0.5, 0.5, 0.3004]], "relaxed_in": "r²SCAN", "starting_structure": "a calculated one from the Alexandria database"}, "ground_state": {"method": "r²SCAN", "program": "dft", "energy_above_hull_meV_per_atom": 51, "magnetic_order": "antiferromagnetic", "kind_of_order_is_decided_in_this_method": false}, "notes_on_the_results": {"notes": ["The plasma frequency is 4.24 eV in the ab plane and 3.52 along c, with a root mean square of 4.02. On their own k-mesh, these sums have 0.61 states per eV and atom at the Fermi level.", "The resistivity times λ is 14.7 × 10⁻¹⁶ Ω m² in the ab plane and 21.5 along c, with a harmonic mean of 16.4.", "The remaining notes are on the crystal's structure and ground state.", "The magnetic order is undecided, since the lowest states are too close to rank with confidence."]}, "run_times": {"this_property": ["r²SCAN single point with band energies, 7 runs (10 atoms, 484 k-points, spin-polarised): from 17 s (bands at 57 k-points) to 70 s (bands at 638 k-points) on 16 vCPUs (AMD EPYC), summing to 5.4 min.", "BoltzTraP2, band interpolation and Boltzmann transport, 4 runs (10 atoms, 18 bands): from 18 s (57 irreducible k-points) to 25 s (638 irreducible k-points) on 4 vCPUs (AMD EPYC), summing to 85 s.", "Together these used 93 vCPU-minutes."]}}